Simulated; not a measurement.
{"material": "amorphous SiO₂/largely crystalline HfO₂ with an oxide layer of 75% Hg and 25% Ta", "family": "dipole layers between amorphous silica and largely crystalline hafnia", "design": {"dopant": "Hg", "codopant": "Ta", "share": 25}, "added_cations_1e14_per_cm2": {"Hg": 5.44, "Ta": 1.81}, "method": "Learned potentials made this structure. NEP89 quenched the two films, and PET-MAD relaxed them, and then, with every mass set to 25 u, melted the middle of the stack at 5000 K, held it at 3200 K for 4.5 ps, cooled it to 1400 K in 9 ps and then to 100 K, and relaxed it. r²SCAN at 500 eV (PAW, Γ point, dipole correction) then relaxed it for up to 12 steps, towards 0.12 eV/Å. Atoms tagged 0 stayed where the potentials put them, and those tagged 2 moved as one body. The undoped stacks' and crystalline oxides' values were calculated beforehand in the DFT code, with the same PAW files. A threshold shift is the vacuum step of a blank, which is the same stack with a layer of HfO₂, less this stack's.", "check_against_measurements": "This method missed its check: for six elements, differences between mean shifts were 0.32 V off, where 0.25 was allowed and predicting no change gives 0.44. That supports a large change's direction, and not its size. The other quantities are unchecked. No measured shift was compared for Hg.", "limits": "There is no silicon channel, gate metal or fixed charge, and the layer was put at the interface by hand. The potentials have no explicit long-range electrostatics. PET-MAD's energies favour large dipoles more than r²SCAN's do, so it probably exaggerates differences between layers. The slab's free faces can set its gap. The melt's height is fixed by an assumed volume for each oxide, which the added thickness mostly repeats.", "note": "This is one small glass. Its step scatters from glass to glass by 0.6 to 1.2 V, depending on the layer, so only the mean of many is a prediction. A state's shares are as the DFT code divides it among the atoms, and another division would give other shares.", "zero_of_the_shifts": "The blank only adds HfO₂ to HfO₂, which should shift nothing, yet its vacuum step lies 0.26 ± 0.05 V from that of the stack with no layer, for an unknown cause. So the zero of these shifts is unsure by about that much, and those from the blank were mostly more negative than the measured ones.", "r2SCAN": {"vacuum_step_hafnia_less_silica_eV": 0.293, "slab_gap_eV": 1.524, "highest_filled_state_shares": {"O": 0.95, "Si": 0.0, "Hf": 0.04, "Hg": 0.0, "Ta": 0.0}, "lowest_empty_state_shares": {"O": 0.52, "Si": 0.04, "Hf": 0.01, "Hg": 0.43, "Ta": 0.0}, "threshold_shift_V": -1.995, "largest_force_left_eV_per_angstrom": 1.365, "dopants": {"Hg": {"effective_coordination_number": 3.08, "oxygen_bond_angstrom": 2.181, "share_of_its_oxygens_on_Si": 0.56, "share_of_its_oxygens_on_Hf": 0.61}, "Ta": {"effective_coordination_number": 5.7, "oxygen_bond_angstrom": 1.975, "share_of_its_oxygens_on_Si": 0.27, "share_of_its_oxygens_on_Hf": 0.64}}, "Si_O_Si_bridges": 41, "oxygens_on_one_Si": 14, "O_O_bonds": 0}, "structure_from_the_learned_potentials": {"cell_angstrom": [10.5, 10.5, 29.0], "elements": "O O O O O Si Si Si Si O Si Si O O O O O O O O Si Si O O Si Si O O O O Si O O Si Si O O Si O O Si Si Si Si O Si O O O O O O Si Si O O O Si O O O O O Si O O O O O Si O O Hf O Hf Hf Hf Hf O O O O O O O O O O O Hf O O O O O O O O O O O O O O Hf Hf Hf O O O O O Hf Hf Hf O O O O O Hf Hf Hf Hf Hf Hf O Hf O Hf Hf O O O O O Hf Hf O O Hf O O O O O Hg Hg O Ta O O O Hg O Hg O O Hg O O Hg Ta", "tags": "0110100111100100111001010110001111000011111110111000011100000000001110012211112111212112212221211212122112122121212112121221222211221111212221121111111111111111111", "positions_angstrom": [[1.5, 6.109, 8.505], [2.374, 1.48, 9.88], [4.246, 8.197, 13.191], [9.453, 1.032, 5.178], [9.272, 1.355, 19.05], [4.208, 8.184, 6.183], [9.647, 2.476, 5.973], [0.216, 8.151, 14.163], [5.154, 3.611, 16.163], [4.692, 9.888, 11.115], [7.858, 4.777, 9.369], [3.072, 6.487, 8.372], [7.533, 4.379, 7.874], [0.947, 8.033, 12.684], [8.498, 3.562, 5.56], [2.8, 2.696, 7.497], [6.409, 1.222, 10.284], [2.022, 5.919, 11.43], [1.175, 9.109, 15.032], [9.347, 2.106, 7.536], [7.524, 4.675, 6.288], [0.675, 6.783, 11.69], [7.769, 8.031, 7.617], [2.696, 3.437, 11.639], [6.704, 9.218, 7.647], [10.484, 6.612, 8.843], [9.217, 8.677, 13.936], [3.265, 4.152, 5.413], [8.193, 6.123, 5.904], [9.105, 8.671, 5.377], [3.153, 4.92, 12.062], [8.498, 5.242, 14.572], [8.925, 0.9, 9.719], [7.875, 1.824, 10.653], [9.963, 10.041, 5.69], [0.976, 9.902, 5.17], [5.645, 8.907, 6.462], [2.952, 1.328, 8.362], [8.092, 1.873, 12.268], [3.359, 5.295, 13.606], [5.285, 6.266, 10.536], [5.37, 8.8, 12.157], [2.198, 1.886, 11.501], [9.989, 5.387, 14.011], [9.289, 5.568, 9.247], [2.338, 2.895, 5.941], [0.577, 1.799, 11.741], [3.978, 6.739, 9.691], [7.011, 0.846, 17.718], [3.351, 7.867, 7.536], [0.69, 3.065, 5.808], [9.98, 10.101, 7.312], [4.397, 5.188, 6.051], [5.366, 0.075, 9.807], [5.99, 9.256, 9.081], [4.667, 5.094, 11.46], [5.934, 4.643, 5.848], [2.359, 10.478, 5.785], [3.961, 5.355, 7.619], [3.424, 9.337, 5.363], [2.252, 0.192, 7.417], [2.692, 1.472, 5.19], [4.458, 0.77, 8.625], [8.807, 7.499, 6.51], [10.143, 7.243, 7.373], [4.354, 6.725, 5.436], [0.174, 7.403, 10.25], [10.064, 5.808, 12.401], [7.998, 3.406, 10.206], [9.003, 0.622, 8.093], [7.481, 0.161, 7.664], [6.595, 9.521, 12.91], [3.884, 5.038, 23.401], [5.034, 3.287, 23.826], [0.607, 8.666, 19.384], [8.976, 0.833, 16.901], [7.402, 6.244, 16.011], [10.45, 3.071, 18.434], [10.284, 3.297, 23.83], [1.4, 10.348, 20.179], [9.269, 7.715, 19.453], [1.33, 3.189, 20.179], [2.592, 3.294, 23.777], [3.734, 3.573, 19.592], [5.355, 5.038, 22.012], [10.233, 9.756, 17.753], [3.376, 10.454, 16.27], [5.354, 8.54, 22.01], [10.281, 10.296, 23.825], [4.582, 6.593, 14.611], [7.839, 10.294, 23.775], [7.881, 8.544, 21.818], [5.356, 1.541, 22.007], [5.444, 6.498, 16.576], [2.59, 10.291, 23.772], [5.233, 9.03, 18.044], [6.524, 6.302, 20.042], [2.634, 1.546, 21.817], [3.738, 4.391, 16.227], [2.632, 8.545, 21.813], [6.687, 10.34, 20.227], [5.032, 10.29, 23.822], [5.029, 6.788, 23.825], [0.23, 0.952, 15.664], [5.374, 4.691, 19.258], [1.22, 10.296, 22.299], [1.446, 10.262, 16.747], [7.883, 5.042, 21.82], [10.28, 6.793, 23.826], [1.226, 6.791, 20.126], [7.838, 6.797, 23.776], [0.214, 6.639, 14.794], [6.473, 3.29, 22.3], [2.696, 1.601, 19.649], [1.223, 3.297, 22.302], [2.091, 8.579, 18.01], [9.287, 2.758, 16.865], [7.884, 1.546, 21.819], [6.519, 3.282, 20.176], [7.842, 3.294, 23.777], [8.494, 5.843, 19.695], [3.882, 8.539, 23.398], [9.133, 8.543, 23.403], [2.196, 5.048, 19.574], [6.469, 6.79, 22.301], [9.136, 5.043, 23.404], [2.588, 6.795, 23.768], [3.888, 1.54, 23.401], [3.826, 6.114, 18.902], [7.44, 1.53, 19.661], [6.471, 10.292, 22.3], [0.104, 8.545, 22.013], [4.284, 0.971, 18.677], [8.122, 0.349, 15.157], [3.29, 7.524, 15.694], [1.521, 1.536, 18.016], [9.136, 1.546, 23.404], [3.948, 7.632, 17.542], [0.106, 1.549, 22.014], [2.633, 5.04, 21.816], [1.218, 6.794, 22.297], [9.313, 4.086, 19.644], [1.174, 4.635, 17.961], [0.104, 5.044, 22.011], [5.114, 2.016, 15.984], [5.918, 3.946, 17.55], [1.931, 4.102, 15.422], [0.121, 1.433, 13.69], [6.609, 5.666, 9.827], [5.124, 0.346, 17.003], [5.824, 9.759, 15.598], [8.04, 5.741, 17.818], [0.302, 3.999, 14.245], [7.31, 8.622, 18.868], [6.487, 7.249, 14.336], [7.117, 3.117, 13.583], [3.028, 1.094, 12.602], [7.949, 8.132, 16.274], [0.386, 3.4, 9.658], [5.886, 7.508, 11.341], [6.016, 4.308, 14.909], [2.984, 9.902, 13.832], [7.423, 9.15, 14.645]]}, "structure_after_r2SCAN": {"cell_angstrom": [10.5, 10.5, 29.0], "elements": "O O O O O Si Si Si Si O Si Si O O O O O O O O Si Si O O Si Si O O O O Si O O Si Si O O Si O O Si Si Si Si O Si O O O O O O Si Si O O O Si O O O O O Si O O O O O Si O O Hf O Hf Hf Hf Hf O O O O O O O O O O O Hf O O O O O O O O O O O O O O Hf Hf Hf O O O O O Hf Hf Hf O O O O O Hf Hf Hf Hf Hf Hf O Hf O Hf Hf O O O O O Hf Hf O O Hf O O O O O Hg Hg O Ta O O O Hg O Hg O O Hg O O Hg Ta", "tags": "0110100111100100111001010110001111000011111110111000011100000000001110012211112111212112212221211212122112122121212112121221222211221111212221121111111111111111111", "positions_angstrom": [[1.5, 6.109, 8.505], [2.257, 1.531, 9.808], [4.061, 8.141, 13.084], [9.453, 1.032, 5.178], [9.028, 1.618, 18.828], [4.208, 8.184, 6.183], [9.647, 2.476, 5.973], [0.059, 8.317, 14.085], [4.938, 3.588, 15.95], [4.606, 9.875, 11.071], [7.882, 4.749, 9.368], [3.072, 6.487, 8.372], [7.533, 4.379, 7.874], [0.833, 8.124, 12.616], [8.498, 3.562, 5.56], [2.8, 2.696, 7.497], [6.387, 1.211, 10.283], [1.86, 5.936, 11.323], [0.937, 9.317, 14.962], [9.347, 2.106, 7.536], [7.524, 4.675, 6.288], [0.608, 6.924, 11.599], [7.769, 8.031, 7.617], [2.481, 3.456, 11.584], [6.704, 9.218, 7.647], [10.485, 6.586, 8.816], [9.054, 8.756, 13.764], [3.265, 4.152, 5.413], [8.193, 6.123, 5.904], [9.105, 8.671, 5.377], [2.999, 4.935, 12.008], [8.354, 5.347, 14.484], [8.923, 0.856, 9.723], [7.862, 1.762, 10.634], [9.963, 10.041, 5.69], [0.976, 9.902, 5.17], [5.645, 8.907, 6.462], [2.952, 1.328, 8.362], [8.124, 1.896, 12.242], [3.083, 5.317, 13.533], [5.257, 6.202, 10.562], [5.229, 8.744, 12.124], [2.061, 1.885, 11.397], [9.833, 5.539, 13.978], [9.379, 5.449, 9.277], [2.338, 2.895, 5.941], [0.376, 1.892, 11.568], [3.983, 6.716, 9.682], [6.802, 1.149, 17.488], [3.351, 7.867, 7.536], [0.69, 3.065, 5.808], [9.98, 10.101, 7.312], [4.397, 5.188, 6.051], [5.339, 0.047, 9.805], [5.996, 9.244, 9.083], [4.529, 5.036, 11.427], [5.934, 4.643, 5.848], [2.359, 10.478, 5.785], [3.961, 5.355, 7.619], [3.424, 9.337, 5.363], [2.252, 0.192, 7.417], [2.692, 1.472, 5.19], [4.458, 0.77, 8.625], [8.807, 7.499, 6.51], [10.143, 7.243, 7.373], [4.354, 6.725, 5.436], [0.1, 7.502, 10.155], [9.907, 5.912, 12.262], [8.096, 3.361, 10.187], [9.003, 0.622, 8.093], [7.481, 0.161, 7.664], [6.449, 9.498, 12.845], [3.561, 5.417, 23.176], [4.711, 3.666, 23.601], [0.33, 8.945, 19.276], [8.783, 1.058, 16.765], [7.181, 6.292, 15.951], [10.207, 3.329, 18.281], [9.96, 3.676, 23.605], [1.126, 10.704, 19.949], [9.01, 7.848, 19.272], [1.086, 3.522, 19.947], [2.268, 3.674, 23.552], [3.521, 3.928, 19.278], [5.031, 5.418, 21.787], [10.021, 9.995, 17.602], [3.245, 10.31, 16.245], [5.03, 8.919, 21.785], [9.957, 10.675, 23.6], [4.343, 6.504, 14.665], [7.515, 10.673, 23.55], [7.557, 8.923, 21.593], [5.032, 1.921, 21.782], [5.233, 6.541, 16.651], [2.266, 10.671, 23.548], [5.09, 9.273, 17.98], [6.224, 6.668, 19.84], [2.31, 1.926, 21.592], [3.648, 4.6, 15.945], [2.308, 8.925, 21.588], [6.376, 10.817, 19.986], [4.708, 10.67, 23.597], [4.705, 7.168, 23.6], [0.074, 1.188, 15.533], [5.19, 5.074, 18.776], [0.896, 10.676, 22.074], [1.26, 10.479, 16.676], [7.559, 5.422, 21.595], [9.956, 7.172, 23.601], [0.957, 7.083, 19.926], [7.514, 7.176, 23.551], [0.094, 6.776, 14.688], [6.149, 3.67, 22.075], [2.474, 1.96, 19.459], [0.899, 3.676, 22.077], [1.853, 8.824, 17.942], [9.125, 2.988, 16.639], [7.56, 1.925, 21.594], [6.241, 3.742, 19.938], [7.518, 3.673, 23.552], [8.185, 6.023, 19.614], [3.558, 8.919, 23.173], [8.809, 8.923, 23.178], [1.988, 5.373, 19.396], [6.145, 7.17, 22.076], [8.812, 5.422, 23.179], [2.264, 7.175, 23.544], [3.564, 1.919, 23.176], [3.554, 6.466, 18.721], [7.213, 1.997, 19.468], [6.147, 10.671, 22.075], [-0.22, 8.925, 21.788], [4.027, 1.252, 18.43], [7.998, 0.401, 15.027], [3.074, 7.595, 15.592], [1.305, 1.836, 17.799], [8.812, 1.925, 23.18], [3.69, 7.992, 17.43], [-0.218, 1.928, 21.789], [2.31, 5.42, 21.59], [0.894, 7.174, 22.072], [9.003, 4.234, 19.506], [0.932, 4.92, 17.732], [-0.22, 5.424, 21.786], [4.732, 2.02, 15.661], [5.705, 3.789, 17.34], [1.612, 4.253, 15.594], [-0.057, 1.347, 13.565], [6.62, 5.567, 9.918], [5.025, 0.503, 16.966], [5.674, 9.862, 15.484], [7.554, 5.679, 17.788], [0.19, 4.162, 13.996], [7.104, 8.938, 19.099], [6.2, 7.237, 14.336], [7.045, 3.037, 13.618], [2.569, 0.944, 12.543], [7.844, 8.121, 16.119], [-0.298, 3.926, 11.566], [5.834, 7.468, 11.328], [5.898, 4.306, 14.766], [3.185, 9.904, 14.032], [7.249, 9.192, 14.608]]}, "run_times": ["melt and quench of 2 cells with the learned potential PET-MAD, 64 runs (163 atoms): 2,090 to 4,747 s each on 4 vCPUs (AMD EPYC, Intel Xeon).", "r²SCAN relaxation, 121 runs (163 atoms): 178 to 1,068 s each on 16 vCPUs (AMD EPYC, Intel Xeon).", "HSE06 single point, 3 runs (163 atoms): 569 to 988 s each on 16 vCPUs (AMD EPYC, Intel Xeon)."]}